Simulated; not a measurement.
{"formula": "C9H17NO4", "space_group": "P2_1", "property": "band gap", "method": {"name": "HSE06, without phonons or spin–orbit coupling, but for the values that name the coupling", "program": "dft", "known_error": "In our tests on crystals of molecules or rare-gas atoms, HSE06's gap was 2 to 4.6 eV narrower than our G₀W₀'s and 3.8 narrower than one measured band gap, though 0.3 above one edge of absorption."}, "notes": ["Coordinates of k are in the reciprocal axes of the conventional cell."], "structure": {"cell": {"a": 6.91, "b": 6.718, "c": 10.799, "beta": 108.49}, "sites": [["C", "2a", 0.0069, 0, 0.1744], ["C", "2a", 0.0433, 0.7057, 0.8896], ["C", "2a", 0.101, 0.3138, 0.6631], ["C", "2a", 0.1752, 0.341, 0.5455], ["C", "2a", 0.1947, 0.8007, 0.8274], ["C", "2a", 0.2627, 0.6211, 0.7638], ["C", "2a", 0.3496, 0.6588, 0.6534], ["C", "2a", 0.3617, 0.9151, 0.9279], ["C", "2a", 0.3687, 0.4655, 0.5833], ["H", "2a", 0.0444, 0.7335, 0.3658], ["H", "2a", 0.0748, 0.3828, 0.8931], ["H", "2a", 0.1162, 0.6898, 0.9948], ["H", "2a", 0.0585, 0.4195, 0.4678], ["H", "2a", 0.0932, 0.2969, 0.1272], ["H", "2a", 0.1038, 0.1153, 0.415], ["H", "2a", 0.1129, 0.9028, 0.749], ["H", "2a", 0.1697, 0.9658, 0.2073], ["H", "2a", 0.2143, 0.2256, 0.7376], ["H", "2a", 0.2488, 0.7612, 0.5823], ["H", "2a", 0.2903, 1.0265, 0.9738], ["H", "2a", 0.3747, 0.5331, 0.84], ["H", "2a", 0.4453, 0.8113, 1.0048], ["H", "2a", 0.4276, 0.3302, 0.3626], ["H", "2a", 0.4656, 0.4274, 0.1828], ["H", "2a", 0.4916, 0.3763, 0.6504], ["H", "2a", 0.447, 0.0705, 0.5114], ["O", "2a", 0.2151, 0.1527, 0.4986], ["O", "2a", 0.4158, 0.5091, 0.4671], ["O", "2a", 0.4533, 0.2458, 0.2942], ["O", "2a", 0.4954, 1.0205, 0.875], ["N", "2a", 0.0709, 0.5086, 0.7138]], "relaxed_in": "r²SCAN+rVV10", "starting_structure": "a measured one from the Crystallography Open Database"}, "values": {"band_gap_eV": 6.81, "gap_type": "direct", "valence_top_at": "zone-boundary point k = (0.5, 0, −0.5)", "conduction_bottom_at": "zone-boundary point k = (0.5, 0, −0.5)", "least_direct_gap_eV": 6.81, "band_gap_with_spin_orbit_eV": 6.81}, "ground_state": {"method": "r²SCAN+rVV10", "program": "dft", "energy_above_hull_meV_per_atom": 156, "band_gap_eV": 5.6, "magnetic_order": "none"}, "notes_on_the_results": {"notes": ["Spin–orbit coupling doesn't change the gap in r²SCAN on this structure, and so is taken not to change HSE06's.", "The remaining notes are on the crystal's structure and ground state.", "Its volume ends 7% smaller than in the measured structure from which it began. The calculation leaves out thermal and zero-point expansion."]}, "run_times": {"this_property": ["HSE06 single point with band energies (62 atoms, 12 k-points, bands at 6 k-points): 31 s on 16 vCPUs (Intel Xeon).", "r²SCAN single point, 2 runs (62 atoms): 7 s (24 k-points) and 16 s (90 k-points) on 16 vCPUs (AMD EPYC).", "r²SCAN single point with band energies, 2 runs (62 atoms, 24 k-points): 12 s (bands at 25 k-points) and 26 s (bands at 75 k-points) on 16 vCPUs (AMD EPYC).", "r²SCAN+SOC single point with band energies (62 atoms, 24 k-points, with a search for the band edges over many further k-points): 97 s on 16 vCPUs (AMD EPYC).", "Together these used 50 vCPU-minutes.", "Of these, the runs added for a study of the band edges with spin–orbit coupling (methods run: r²SCAN, r²SCAN+SOC) used 42 vCPU-minutes.", "A calculation may also rest on runs that weren't added for it."]}}